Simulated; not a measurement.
{"step": "Ta(CH3CH(CH2)CH3)(CH3)3Cl* → Ta(CH3)3Cl* + CH3CH(CH2)CH3*", "abbreviations": {"CH3CH(CH2)CH3": "isobutyl, C4H9"}, "face": "Al₃Ta(110)", "about": "Part of a network of reactions for the thermal atomic layer deposition of Al3Ta on itself. The slab was cut from the crystal at rev-vdW-DF2's lattice (a = 3.846, c = 8.550 Å), and is 8.1 Å thick, with its lowest 57% of atoms held and Al outermost. In rev-vdW-DF2 it had the lowest surface energy of 23 endings of 9 low-index faces that aren't polar, each in its smallest cell, at chemical potentials midway between those of the film's equilibria with its two neighbouring solids. In rev-vdW-DF2's tests of this slab with Cl, CO and an adatom, a finer k-mesh than the energies' moved an energy of adsorption by up to 0.01 eV (0.7%), a wider cell (where the site was the same) by 0.01 eV (0.6%), and more held layers by 0.04 eV (2.3%), where the percentages are of those energies' mean size.", "method": "Plane-wave PAW DFT in our DFT code. rev-vdW-DF2 made the structures and vibrations, from starts that learned potentials proposed, and r²SCAN+rVV10, optB88-vdW and RPBE are single points on those structures. optB88-vdW is close kin to rev-vdW-DF2, so their agreement shows little, and RPBE has no dispersion, so it binds large fragments too weakly. A star marks what is adsorbed. Each fragment is alone in its cell on a clean face, where a film that grows is crowded and rough. Energies are electronic, with no zero-point energy unless they say so. The slab is Al66Ta18, with its lowest 48 atoms held, in a cell of 1.40 nm² by 27.5 Å, with a dipole correction. Its k-mesh is 2×2 shifted for structures and 3×3 for energies, which are extrapolated from a Gaussian smearing of 0.2 eV. Each energy had a search for lower electronic states. rev-vdW-DF2's also tested for a magnet, and the other methods have spin only where it found one. Wavenumbers are with the slab held still, so by the reduced mass the stretch of a bond to one of its atoms is too low, by up to about half where that atom is much the lighter. Reactants and products are each at their lowest found, and apart, from runs that aren't among those timed here. Atoms count as bonded within 1.22 times the sum of their covalent radii plus 0.1 Å, and hollows of different stacking aren't told apart.", "search": "The learned potential PET-MAD began 18 scans and 40 guesses with the bonds half made, and refined the lowest, which it also tried at 24 other places. Another learned potential climbed from 32 copies of the lowest tops. DFT tried 4 of the lowest paths, and a lower one may exist. Moves between sites and conformers are taken to be faster than the step. One calculator jumped between all these structures, which is the likely cause of any warning on its trajectory's energy.", "known_errors": ["Against 15 barriers of small molecules on Ru, Rh, Ir and NiAl, derived from measurements (three are those of functionals that match molecular beams, one of them RPBE), the mean absolute error was 0.41 eV (46% of the mean size) in rev-vdW-DF2, 0.50 (55%) in r²SCAN+rVV10, 0.35 (39%) in optB88-vdW and 0.16 (18%) in RPBE. On average rev-vdW-DF2 put the 7 from the gas 0.56 eV (77%) too low, the 5 splittings on the surface 0.29 eV (31%) too low and the 3 recombinations 0.28 eV (22%) too high. In rev-vdW-DF2, 29 differences between them of over 0.2 eV (0.87 on average) were 58% off, and 86% had the right sign. So rev-vdW-DF2 missed our pass mark (0.2 eV and 25%, with differences under 50% off and 85% right in sign). RPBE met it. Trends between faces are barely tested. No measured case had a halogen, a precursor or a large ligand, or was on Mo or a silicide.", "In all 26 whole reactions that were checked against tabulated enthalpies (of metal halides, carbonyls and RuO₄), all four methods put the way from the gaseous precursor to the film too far uphill, by a mean 1.6 to 1.9 eV a molecule (47% to 57% of the mean size). Their spread doesn't show this error, and how it's shared among the steps is unknown.", "A random 162 steps were searched again on PET-MAD alone, about three times as hard and from another seed. In rev-vdW-DF2 its top was over 0.1 eV lower (about 14% of a typical barrier) in 24, and that much higher in 11. Only 10 of the lower ones were converged saddles that lead to the products, and those were at most 0.5 eV lower.", "As a test of the program alone, VASP made r²SCAN+rVV10 single points on the same structures for 1099 steps of smaller fragments without spin. Its barriers differed from our DFT code's by a mean 0.004 eV (0.6% of their mean size), and by at most 0.03."], "outcome": "The top is a saddle that was converged on DFT's forces, with a negative curvature along its mode. DFT relaxations from its two sides gave the structures before and after it. Those could stop at 0.05 eV/Å, so either may be a shelf and no true minimum.", "top_above_the_reactants_eV": {"rev-vdW-DF2": 0.43, "r²SCAN+rVV10": 0.48, "optB88-vdW": 0.44, "RPBE": 0.4, "range": "0.08 eV, 18% of their mean size (0.05 eV without RPBE)"}, "reaction_energy_eV": {"rev-vdW-DF2": -1.13, "r²SCAN+rVV10": -1.07, "optB88-vdW": -1.12, "RPBE": -1.45, "range": "0.38 eV, 32% of their mean size (0.06 eV without RPBE)", "signs": "agree"}, "rates": {"about": "By transition-state theory, at kT/h over the highest in free energy of the top and the two sides, with no tunnelling, diffusion or count of equivalent paths. Where two fragments meet, a constant is per site, and is to be multiplied by both coverages. The adsorbate's atoms vibrate harmonically on a rigid slab, with imaginary modes and those under 50 cm⁻¹ raised to that, which understates the entropy of what is loosely bound.", "°C": [200, 300, 400], "forward": {"rev-vdW-DF2_zero_point_change_to_the_top_eV": -0.03, "rev-vdW-DF2_prefactor_over_the_top_at_300_°C_per_s": "1.9e+12", "log10_rate_constant_per_s": {"rev-vdW-DF2": [7.9, 8.7, 9.3], "r²SCAN+rVV10": [7.4, 8.2, 8.9], "optB88-vdW": [7.8, 8.6, 9.2], "RPBE": [8.2, 9.0, 9.5], "range": [0.8, 0.8, 0.6], "range_without_RPBE": [0.5, 0.5, 0.4]}}, "backward": {"rev-vdW-DF2_zero_point_change_to_the_top_eV": 0.08, "rev-vdW-DF2_prefactor_over_the_top_at_300_°C_per_s": "1.0e+11", "log10_rate_constant_per_s": {"rev-vdW-DF2": [-6.4, -3.4, -1.3], "r²SCAN+rVV10": [-6.4, -3.4, -1.3], "optB88-vdW": [-6.5, -3.5, -1.4], "RPBE": [-9.5, -6.0, -3.5], "range": [3.1, 2.6, 2.2], "range_without_RPBE": [0.1, 0.1, 0.1]}}}, "in_rev-vdW-DF2": {"apart": {"Ta(CH3CH(CH2)CH3)(CH3)3Cl*": "Ta to 4 Al and 1 Ta; C to 1 Al (×2); Cl to 1 Al", "Ta(CH3)3Cl*": "Ta to 4 Al and 1 Ta; C to 1 Al (×3); Cl to 1 Al", "CH3CH(CH2)CH3*": "C to 1 Al"}, "along_the_path": {"before": {"eV_against_the_top_on_the_structures_mesh": -0.43, "parting_Ta1–C2_Å": 2.31, "bonded": "Ta to 4 Al and 1 Ta; C to 1 Al (×2); Cl to 1 Al"}, "top": {"eV_against_the_top_on_the_structures_mesh": 0.0, "parting_Ta1–C2_Å": 3.19, "bonded": "Ta to 4 Al and 1 Ta; C to 1 Al (×3); Cl to 1 Al"}, "after": {"eV_against_the_top_on_the_structures_mesh": -0.63, "parting_Ta1–C2_Å": 3.94, "bonded": "Ta to 4 Al and 1 Ta; C to 1 Al (×3)"}}, "at_the_top": {"bonds_to_the_slab_Å": {"Ta1–Ta(s)": [2.72], "Ta1–Al(s)": [2.82, 2.83, 3.06, 3.18], "C2–Al(s)": [2.18], "C15–Al(s)": [2.15], "C23–Al(s)": [2.13], "Cl27–Al(s)": [2.49]}, "own_bonds_Å": {"C2–C5": 1.54, "C5–C7": 1.53, "C5–C11": 1.54, "Ta1–C15": 2.5, "Ta1–C19": 2.26, "Ta1–C23": 2.44, "Ta1–Cl27": 2.5}, "bader_charge_e": -2.03, "bader_charges_e": {"Ta1": 1.08, "C2": -0.61, "C5": 0.08, "C7": 0.02, "C11": 0.03, "C15": -0.67, "C19": -0.38, "C23": -0.69, "Cl27": -0.73}, "work_function_eV": {"clean": 4.01, "with_it": 3.65}, "d_band_centre_of_the_bonded_atoms_when_clean_eV": 0.47, "largest_move_of_a_slab_atom_Å": 0.24, "wavenumbers_cm-1": "77i 58 65 78 91 98 120 131 148 176 179 186 199 216 244 251 271 279 295 309 361 374 381 395 405 405 433 447 461 541 551 588 621 719 734 746 806 892 917 941 989 1049 1134 1139 1177 1202 1208 1213 1286 1320 1341 1349 1354 1360 1373 1377 1383 1397 1418 1422 1436 1448 1449 2827 2865 2893 2894 2915 2919 2926 2936 2952 2956 2961 2973 2979 2992 2999 2999 3005 3012", "structure_Å": "Ta1 0.00 0.00 1.55; C2 2.32 2.04 2.35; H3 2.78 2.98 1.99; H4 3.12 1.28 2.33; C5 1.96 2.36 3.82; H6 1.09 3.04 3.84; C7 1.64 1.15 4.69; H8 0.77 0.57 4.34; H9 1.42 1.47 5.72; H10 2.50 0.46 4.72; C11 3.13 3.14 4.45; H12 3.34 4.06 3.89; H13 4.04 2.53 4.45; H14 2.90 3.41 5.49; C15 -0.59 -2.33 2.22; H16 -0.42 -1.76 3.15; H17 -1.60 -2.76 2.35; H18 0.15 -3.14 2.24; C19 -2.12 -0.08 2.34; H20 -1.97 0.08 3.43; H21 -2.68 -1.02 2.24; H22 -2.80 0.71 1.99; C23 -0.75 2.23 2.19; H24 -0.19 3.18 2.13; H25 -1.79 2.45 2.44; H26 -0.33 1.72 3.08; Cl27 2.06 -1.18 2.32; Ta(s) 0.35 -0.01 -1.15; Al(s) 1.84 -2.11 0.03; Al(s) -1.02 2.19 0.07; Al(s) -1.00 -2.22 0.12; Al(s) 1.80 2.09 0.24"}}, "run_times": ["a search for a fragment's poses with the learned potential PET-MAD (111 atoms): 960 s on 16 vCPUs (AMD EPYC).", "a search for a step's saddles with the learned potential PET-MAD (111 atoms): 3,401 s on 16 vCPUs (Intel Xeon).", "rev-vdW-DF2 search for a saddle and its ends in our DFT code, with the learned potential PET-MAD choosing the steps, 2 runs (111 atoms): 997 to 7,295 s each on 16 vCPUs (AMD EPYC).", "rev-vdW-DF2 relaxation of a slab in our DFT code (84 atoms): 35 s on 16 vCPUs (AMD EPYC).", "rev-vdW-DF2 single point on a slab in our DFT code, with a search for lower electronic states, 2 runs (84 atoms): 17 to 232 s each on 16 vCPUs (AMD EPYC).", "r²SCAN+rVV10 single point on a slab in our DFT code, with a search for lower electronic states, 2 runs (84 to 111 atoms): 101 to 477 s each on 16 vCPUs (AMD EPYC, Intel Xeon).", "optB88-vdW single point on a slab in our DFT code, with a search for lower electronic states, 2 runs (84 to 111 atoms): 38 to 67 s each on 16 vCPUs (AMD EPYC).", "RPBE single point on a slab in our DFT code, with a search for lower electronic states, 2 runs (84 to 111 atoms): 43 to 157 s each on 16 vCPUs (AMD EPYC, Intel Xeon).", "searches for saddles and their ends with a learned potential, and not DFT (111 atoms): 21 s on one shared H100.", "rev-vdW-DF2 single point on a slab in our DFT code, with a search for lower electronic states (111 atoms): 125 s on 32 vCPUs (AMD EPYC).", "rev-vdW-DF2 force constants of an adsorbate by finite differences in our DFT code, 5 runs (111 atoms): 1,393 to 4,576 s each on 16 vCPUs (AMD EPYC, Intel Xeon)."]}